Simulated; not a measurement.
{"material": "amorphous Ti₃₆Ge₃₁Hf₂₆La₇ oxide", "family": "optical oxide films and glasses", "design": {"base": "Ti", "second": "Hf", "second_percent": 26, "third": "Ge", "third_percent": 31, "fourth": "La", "fourth_percent": 7}, "nominal_atomic_percent": {"Ge": 10.46, "Hf": 8.77, "La": 2.36, "O": 66.27, "Ti": 12.14}, "method": "The learned potential PET-MAD-S 1.6 cooled 6 melts of about 100 atoms (starting temperature 3700 to 4200 K) at 81 to 93 K/ps, with its pressure corrected to DFT's, to 45% of their starting temperature, and then to 300 K in a few ps. r²SCAN+rVV10 then relaxed each glass's atoms and volume at 0 K. Springs kept the hot anions from pairing. So fast a quench leaves more disorder than a real glass has, and the composition may really crystallise or unmix. VASP then calculated the cells in r²SCAN+rVV10 at one k-point, without spin. A learned potential proposes how the ions follow a strain or a field, and directions in which it slides are pinned. That can leave one cell's modulus a fifth too high. The moduli are Voigt's averages, an upper bound. Neighbours are counted within 1.32 times the cation's usual distance to its three nearest anions, and their means are over the cations. The mean bond length averages each kind of bond's median. The formation energy is from the elements' crystals and molecules, with no correction. The electrons' responses are plain r²SCAN's. The spectrum is of independent electrons on a finer mesh, with the empty bands raised by HSE06's shift. Tauc's line is fitted where α is 30,000 to 200,000 per cm, and no gap is given where it ends well below the cells' lowest transitions. The index is at 633 nm, from ε∞ in a finite field, with that spectrum's dispersion.", "check_against_measurements": {"summary": "Against measurements on dense films and bulk glasses of oxides and oxynitrides, this method's mean error, and its root-mean-square error in a change, were: density 1% low and 5% (45 cases); Young's modulus 18% low and 21% (29 cases); index 1% high and 3% (34 cases); dielectric constant κ 3% low and 37% (76 cases); Tauc gap 13% low and 23% (31 cases, and 1 with no value). Over amorphous materials of all sorts, they were 1% high and 2% for 50 bond lengths, and 1% high and 13% for 53 coordination numbers. No formation energy or thermal conductivity was compared.", "properties": {"density": {"bar": "met", "least_change_taken_as_resolved": "12%"}, "Young's modulus": {"bar": "missed, with an error in a change of 21% (23% among films), against a bar of 11% and 64% for predicting no change", "least_change_taken_as_resolved": "26%"}, "refractive index": {"bar": "missed, with an error in a change of 4.1% among films, against a bar of 3.5% and 19% for predicting no change", "least_change_taken_as_resolved": "7%"}, "dielectric constant κ": {"bar": "missed, with an error in a change of 37% (45% among films), against a bar of 15% and 90% for predicting no change", "least_change_taken_as_resolved": "57%"}, "Tauc gap": {"bar": "missed, with an error in a change of 23%, against a bar of 9% and 39% for predicting no change", "least_change_taken_as_resolved": "26%"}, "mean bond length": {"bar": "missed, with an error in a change of 2.7% among films, against a bar of 2% and 22% for predicting no change", "least_change_taken_as_resolved": "4%"}, "mean coordination number": {"bar": "missed, with an error in a change of 13% (15% among films), against a bar of 10% and 69% for predicting no change", "least_change_taken_as_resolved": "17%"}}}, "density_g_per_cm3": {"mean": 5.608, "standard_error": 0.035, "cells": 6}, "youngs_modulus_gpa": {"mean": 101.268, "standard_error": 4.417, "cells": 6}, "refractive_index": {"mean": 2.047, "standard_error": 0.009, "cells": 4}, "static_dielectric_constant": {"mean": 16.873, "standard_error": 1.215, "cells": 4}, "tauc_gap_ev": {"mean": 4.533, "standard_error": 0.041, "cells": 4}, "mean_coordination": {"mean": 5.473, "standard_error": 0.032, "cells": 6}, "mean_bond_length_angstrom": {"mean": 2.001, "standard_error": 0.011, "cells": 6}, "formation_energy_ev_per_atom": {"mean": -2.96, "standard_error": 0.016, "cells": 6}, "neighbours": {"Ge": {"O": {"number": 4.302, "median_distance_angstrom": 1.771}}, "Hf": {"O": {"number": 6.472, "median_distance_angstrom": 2.107}}, "La": {"O": {"number": 7.786, "median_distance_angstrom": 2.542}}, "O": {"Ge": {"number": 0.679, "median_distance_angstrom": 1.771}, "Hf": {"number": 0.86, "median_distance_angstrom": 2.107}, "La": {"number": 0.273, "median_distance_angstrom": 2.542}, "Ti": {"number": 0.972, "median_distance_angstrom": 1.916}}, "Ti": {"O": {"number": 5.315, "median_distance_angstrom": 1.916}}}, "spectrum": {"note": "Near and below the gap it includes the defect states that so fast a quench leaves.", "photon_energy_ev": [3.5, 4.0, 4.5, 5.0, 5.5, 6.0, 6.5, 7.0, 7.5], "epsilon_2": [0.0, 0.0, 0.033, 0.506, 1.889, 2.966, 3.334, 3.609, 4.109]}, "notes_on_the_results": {"remarks": ["HSE06's highest filled and lowest empty levels at Γ, which may be a defect's, lie 4.43, 4.26, 4.49, 4.10 eV apart in the cells. It puts the six levels on each side of the gap 1.25 eV further apart, on average, than r²SCAN does.", "Tauc's line is fitted to the cells' mean r²SCAN spectrum of independent electrons, raised by that much, where α is 30,000 to 200,000 cm⁻¹. α first reaches 10,000 cm⁻¹ at 4.70 eV and 100,000 cm⁻¹ at 5.25 eV.", "The cells' own indices are 2.058, 2.030, 2.034, 2.065, and those cells' mean density is 5.573 g/cm³."]}, "run_times": ["melt and quench on the learned potential PET-MAD-S 1.6, 6 runs (98 to 104 atoms): 4,741 to 8,327 s each on 4 vCPUs (AMD EPYC).", "r²SCAN+rVV10 relaxation in VASP, 6 runs (98 to 104 atoms): 519 to 2,314 s each on 16 vCPUs (AMD EPYC, Intel Xeon).", "r²SCAN response to a field in VASP, 4 runs (98 to 101 atoms): 1,514 to 3,160 s each on 16 vCPUs (AMD EPYC, Intel Xeon).", "r²SCAN+rVV10 force constants in VASP, 4 runs (98 to 101 atoms): 1,145 to 2,871 s each on 16 vCPUs (AMD EPYC, Intel Xeon).", "r²SCAN+rVV10 elastic constants in VASP, 6 runs (98 to 104 atoms): 1,862 to 3,200 s each on 16 vCPUs (AMD EPYC, Intel Xeon).", "HSE06 levels in VASP, 4 runs (98 to 101 atoms): 229 to 468 s each on 16 vCPUs (AMD EPYC, Intel Xeon).", "r²SCAN optical spectrum in VASP, 4 runs (98 to 101 atoms): 618 to 903 s each on 16 vCPUs (AMD EPYC, Intel Xeon)."]}